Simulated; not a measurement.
{"formula": "Sr3ScCrO6", "space_group": "R-3c", "property": "surface energy and band edges", "of": {"face": "(1 0 -1 1)", "termination": "half a plane of Cr, with O at 0.23 Å beneath it as cut"}, "method": {"name": "r²SCAN+U (U = 1 eV on Cr) on a slab, with HSE06 for the band edges that are marked so", "program": "dft", "known_error": "Magnets with a gap are untested, and on ten faces of other crystals ionisation energies were on average 0.8 eV too low in r²SCAN and 0.4 eV off in HSE06, and up to 1.7 and 1.1 too low. No slab in those tests had a U."}, "notes": ["The slab was started in the crystal's magnetic order, and no other was tried at the face.", "The band edges are the crystal's own, and leave out the face's states in the gap.", "The moments are sizes, for each element's outermost atoms, however deep those lie. Each is within a sphere whose radius is about 0.4 of its atom's shortest bond, so a change in that bond at the face changes the value by that alone.", "The cut leaves half of one plane on each side, and a face that ends in a whole plane can have very different values.", "The cut breaks 18.0 Sr–O (2.48 to 2.67 Å), 6.7 Cr–O (2.01 Å) and 4.5 Sc–O (2.14 Å) bonds per nm², for the two new faces together.", "With a U, the d or f electrons at a face may have several states, and no other was sought.", "The slab is bare and stoichiometric. A learned potential (PET-OMat) chose its cut and starting positions, from which r²SCAN+U relaxed it, with its middle held. A reconstruction may have been missed.", "The remaining notes are on the crystal's structure and ground state.", "In our tests on oxides, the gap in r²SCAN with a U missed measured ones by 0.5 eV on average, and was about as often too wide as too narrow.", "r²SCAN+U can choose the wrong magnetic order, or give one to a crystal that really has none."], "caution": "Some of these results are doubtful; see the notes after them.", "values": {"surface_energy_J_per_m2": 1.75, "ionisation_energy_eV": 3.89, "electron_affinity_eV": 0.58, "ionisation_energy_hse06_eV": 4.64, "electron_affinity_hse06_eV": -0.01, "gap_at_face_eV": 1.33, "filled_surface_states_above_valence_top_eV": 0.18, "empty_surface_states_below_conduction_bottom_eV": 1.81, "tensile_surface_stress_averaged_over_directions_N_per_m": -0.2, "outer_atoms_move_out_from_slab_middle_A": {"Cr": -0.09}, "moment_within_spheres_of_topmost_atoms_μB": {"Cr": 2.04}, "their_moment_within_spheres_in_the_crystal_μB": {"Cr": 2.39}}, "structure": {"cell": {"a": 9.696, "c": 10.926}, "sites": [["Sr", "18e", 0.3659, 0, 0.25], ["Sc", "6a", 0, 0, 0.25], ["Cr", "6b", 0, 0, 0], ["O", "36f", 0.0194, 0.1698, 0.3846]], "relaxed_in": "r²SCAN+U (U = 1 eV on Cr)", "starting_structure": "a calculated one from the Materials Cloud three-dimensional crystals database, as copied in the data set Massive Atomic Diversity", "slab": {"atoms": 132, "thickness_A": 20.0, "surface_cell": {"a": 6.68, "b": 13.36, "gamma": 86.9}}}, "ground_state": {"method": "r²SCAN+U", "program": "dft", "energy_above_hull_meV_per_atom": 0, "magnetic_order": "antiferromagnetic"}, "notes_on_the_results": {"notes": ["Relaxing moves Sr atoms by up to 2.2 Å, so the values are of a face that has rearranged, and may no longer end as it was cut.", "Another cut of this face, which the learned potential puts about as low or lower, wasn't calculated to the end or failed a check."]}, "run_times": {"this_property": ["The learned potential PET-OMat, first guess at the structure, which DFT may not use (22 atoms): 9 s on 4 vCPUs (Intel Xeon).", "The learned potential PET-OMat, screening and relaxations of candidate slabs, 4 runs: from 60 s (at most 96 atoms, 1 face) to 5.2 min (at most 96 atoms, 10 faces) on 16 vCPUs, summing to 10 min.", "r²SCAN+U relaxation in a fixed cell, 6 runs (spin-polarised, cell with vacuum): from 66 s (66 atoms, 6 k-points, 5 steps) to 8.9 min (66 atoms, 24 k-points, 7 steps) on 16 vCPUs (AMD EPYC), summing to 27 min.", "r²SCAN+U relaxation in a fixed cell (110 atoms, 24 k-points, spin-polarised, cell with vacuum, 7 steps): 16 min on 32 vCPUs (AMD EPYC).", "r²SCAN+U single point, 14 runs (spin-polarised): from 30 s (44 atoms, 24 k-points) to 11 min (66 atoms, 54 k-points, cell with vacuum) on 16 vCPUs (AMD EPYC), summing to 44 min.", "r²SCAN+U single point, 3 runs (22 atoms, spin-polarised): from 34 s (45 k-points) to 42 s (54 k-points) on 4 vCPUs (AMD EPYC), summing to 1.8 min.", "r²SCAN+U single point, 3 runs (spin-polarised, cell with vacuum): from 10 min (66 atoms, 81 k-points) to 18 min (110 atoms, 54 k-points) on 32 vCPUs (AMD EPYC), summing to 42 min.", "r²SCAN+U single point with band energies, 2 runs (bands at 17 k-points, spin-polarised, cell with vacuum): 4.5 min (110 atoms, 9 k-points) and 5.2 min (132 atoms, 6 k-points) on 16 vCPUs (AMD EPYC).", "r²SCAN+U single point with band energies (22 atoms, 3×3×3 k-mesh, bands at 1 k-point, spin-polarised): 15 s on 4 vCPUs (AMD EPYC).", "r²SCAN+U single point with band energies (110 atoms, 54 k-points, bands at 17 k-points, spin-polarised, cell with vacuum): 20 min on 32 vCPUs (AMD EPYC).", "HSE06 single point with band energies (22 atoms, 3×3×3 k-mesh, bands at 2 k-points, spin-polarised): 54 s on 16 vCPUs (AMD EPYC).", "HSE06 single point, unfinished, 2 runs (66 atoms, spin-polarised, cell with vacuum): 5.0 h (4 k-points) and 7.5 h (9 k-points) on 16 vCPUs (AMD EPYC).", "HSE06 single point (88 atoms, 2 k-points, spin-polarised, cell with vacuum): 31 min on 32 vCPUs (AMD EPYC).", "Together these used 283 vCPU-hours.", "These runs were for 5 cuts of its faces together."]}}